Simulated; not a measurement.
{"formula": "Ca2PdAu", "space_group": "Fm-3m", "property": "Mössbauer parameters", "of": {"nucleus": "197Au"}, "method": {"name": "r²SCAN", "program": "dft", "known_error": "In our tests on ten salts, and no alloy, its splittings missed the measured ones by 0.4 mm/s on average, and by as much where they were small."}, "notes": ["The parameters are for atoms at rest. They are calculated with harder PAW data than usual. Velocities are for the γ ray of 77.3 keV.", "The line was fitted to shifts from −1.47 to +2.45 mm/s, so one outside that range may be further off.", "The values leave out spin–orbit coupling."], "caution": "The crystal's structure or ground state is in some doubt; see the notes after the results.", "structure": {"cell": {"a": 7.121}, "sites": [["Ca", "8c", 0.25, 0.25, 0.25], ["Pd", "4a", 0, 0, 0], ["Au", "4b", 0.5, 0.5, 0.5]], "relaxed_in": "r²SCAN", "starting_structure": "a calculated one from the Open Quantum Materials Database"}, "values": {"sites": {"Au": {"isomer_shift_mm_per_s": null, "quadrupole_splitting_mm_per_s": 0}}}, "ground_state": {"method": "r²SCAN", "program": "dft", "energy_above_hull_meV_per_atom": 37, "magnetic_order": "none"}, "notes_on_the_results": {"notes": ["At Au the isomer shift comes out as +6.90 mm/s.", "By Löwdin's projections, Au's d orbitals hold 9.70 electrons. These counts move charge from anions to cations, so they compare only between sites with like neighbours, and to about 0.03 electron.", "The isomer shift is against a source in Pt, from the density at the nucleus by a straight line that is fitted to the measured shifts of 12 sites. It misses those by nearly a fifth of their range, so the shift isn't given as a value.", "The remaining notes are on the crystal's structure and ground state.", "The crystal lies 37 meV per atom above another structure of this formula, one from Alexandria in space group P2_1/m."]}, "run_times": {"this_property": ["r²SCAN single point with electric field gradients, 2 runs (4 atoms, 800 eV cutoff): 32 s (16×16×16 k-mesh) and 63 s (22×22×22 k-mesh) on 4 vCPUs (AMD EPYC).", "r²SCAN single point (4 atoms, 13×13×13 k-mesh): 9 s on 4 vCPUs (AMD EPYC).", "Together these used 6.9 vCPU-minutes."]}}